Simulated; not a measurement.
{"formula": "FeCoP", "space_group": "Pnma", "property": "electric field gradients and quadrupole couplings", "method": {"name": "r²SCAN", "program": "dft", "known_error": "In our tests on 74 crystals, none a known magnet or with a U, 83 quadrupole couplings lay typically 10% from the measured ones, but small ones can be far off, and in four salts with nearly degenerate d orbitals Fe's Mössbauer splittings were mostly 1.6 to 3 times too large."}, "notes": ["The gradients are for atoms at rest. Vzz is the tensor's principal value of largest size. A coupling is the size of eQVzz/h, for the isotope's tabulated quadrupole moment Q (Stone, IAEA, INDC(NDS)-0833, 2021).", "The gradients are those of the magnetic state, whose order, uneven filling of the orbitals or slight distortion can give a site a gradient or an asymmetry that the structure's symmetry forbids. Where it makes a site's atoms differ, the largest is given. An NQR line leaves out the hyperfine field of that order, which would split it.", "The remaining notes are on the crystal's structure and ground state.", "r²SCAN can give a metal moments that are too large, or that the real one lacks, and can choose the wrong order."], "caution": "Some of these results are doubtful; see the notes after them.", "structure": {"cell": {"a": 5.761, "b": 3.473, "c": 6.454}, "sites": [["Fe", "4c", 0.035, 0.25, 0.1608], ["Co", "4c", 0.1389, 0.25, 0.5655], ["P", "4c", 0.2613, 0.25, 0.8775]], "relaxed_in": "r²SCAN", "starting_structure": "a calculated one from the Materials Project"}, "values": {"sites": {"Fe": {"Vzz_1e21_V_per_m2": -5.98, "asymmetry": 0.83}, "Co": {"Vzz_1e21_V_per_m2": -0.71, "asymmetry": 0.65, "Vzz_axis": "towards a neighbouring P", "isotope": "59Co", "quadrupole_coupling_size_MHz": 7.25, "highest_NQR_line_MHz": 1.48}, "P": {"Vzz_1e21_V_per_m2": -2.32, "asymmetry": 0.27}}}, "ground_state": {"method": "r²SCAN", "program": "dft", "energy_above_hull_meV_per_atom": 0, "magnetic_order": "ferromagnetic"}, "notes_on_the_results": {"notes": ["By Löwdin's projections, Co's d orbitals hold 8.06 electrons, and dxy + dx²−y² − (dxz + dyz)/2 − dz² is −0.03, with z along the axis of Vzz. These counts move charge from anions to cations, so they compare only between sites with like neighbours, and to about 0.03 electron. A positive imbalance makes Vzz more positive, but uneven p orbitals, which aren't counted, often outweigh it.", "At Fe and P, a coarser mesh of k-points may change the gradient by up to a quarter, or by 0.04 × 10²¹ V/m² where it is small.", "Where the asymmetry is near 1, Vzz's sign and axis say little."]}, "run_times": {"this_property": ["r²SCAN single point with electric field gradients, 2 runs (12 atoms, spin-polarised): 43 s (720 k-points) and 62 s (1,440 k-points) on 16 vCPUs (AMD EPYC).", "r²SCAN single point (12 atoms, 720 k-points, spin-polarised): 49 s on 16 vCPUs (AMD EPYC).", "Together these used 41 vCPU-minutes."]}}